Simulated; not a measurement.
{"formula": "Al2SbAs", "space_group": "P-4m2", "property": "a dopant's or impurity's charge states, levels and formation energy", "of": {"defect": "Te on Sb's site"}, "series": ["Guests on Sb's site in Al2SbAs (P-4m2)", "Te on Sb's site in different crystals"], "results": {"r²SCAN+rVV10": {"method": {"name": "r²SCAN+rVV10 supercell at one k-point, searched from several starting structures in PBEsol, corrected for its size, and set against HSE06's band edges, with the energies of the states that are stable or nearly so from a larger supercell of 96 atoms at four k-points", "program": "VASP 6.6.1 for the supercells and the alignment of the band edges, and our DFT code for the host's permittivities, gap in HSE06 and competing phases, with our own scripts for the search, the relaxations and the size correction", "known_error": "As it's run here, 16 levels of single donors were 0.12 eV from measured ones on average, or 39% of their mean depth. It gave no value for 4 more, which may be the harder ones. The tests of the method as it's run here weren't blind: the calculation, and our rules for which values count, were refined after results on those cases had been seen, though nothing was fitted to them. With earlier builds and no larger supercell, a blind test missed our pass mark on 20 donors, whose depths were 0.15 eV from measured ones on average (75% of the mean depth). Formation energies were checked only for 8 interstitial 3d metals in Si, and were 0.43 eV (16%) from measured ones on average, and mostly too low.", "formation_energies": "They are VASP's, all shifted by under 0.01 eV, which is our DFT code's difference from it on single points at a charge of +1, each with its own elements. That is because VASP's PAW files here are lighter."}, "values": {"host_band_gap_in_HSE06_eV": 1.33, "stable_charges": [1, 0], "transition_levels": [{"charges": "+1/0", "rests_on": "a hydrogen-like model with r²SCAN's band mass", "above_valence_band_eV": 1.31, "below_conduction_band_eV": 0.02, "kind": "shallow donor"}], "formation_energy_with_fermi_level_at_valence_band_top_eV": {"+1": -0.69, "0": 0.62}, "formation_energy_with_fermi_level_in_mid_gap_eV": -0.02, "growth_for_these_energies": {"favours_the_defect": "most", "chemical_potentials_from_elements_at_0_K_eV": {"Te": -0.88, "Sb": -0.48}, "in_equilibrium_with": ["the phases into which the crystal would decompose, in its place", "elemental Al", "solid AlSb from the Materials Project", "solid Al₇Te₁₀ from the Materials Project"]}}, "bader_charges": {"method": "Bader's partition of r²SCAN+rVV10's density in our DFT code, on VASP's structures and spins, in units of e. They are usually much smaller than formal charges.", "by_the_cell's_charge": {"+1": {"guest": -1.47, "atom_that_it_replaces": -1.91, "nearest_neighbours": [{"element": "Al", "count": 4, "mean_charge": 2.0, "in_the_perfect_crystal": 1.99}]}}}, "second_code": {"method": "Our DFT code repeated the stable states in r²SCAN+rVV10 as single points on VASP's structures and spins, with its own PAW files and its own energies of the elements. It then searched each for a lower electronic state, with the spin free and the atoms held. The structures, the band edges, any change in a larger supercell and any hydrogen-like estimate are taken from the first calculation, so those aren't checked.", "formation_energy_from_the_elements_in_mid_gap": {"VASP_eV": -0.43, "dft_eV": -0.43, "difference_as_percent": 0.5}, "search_by_charge": {"+1": "It found no state more than 0.05 eV lower."}}}, "HSE06": {"method": {"name": "HSE06 supercell at one k-point, with the atoms relaxed from where r²SCAN+rVV10 left them after a search in PBEsol, and corrected for its size, with r²SCAN+rVV10's changes of energy in a larger supercell of 96 atoms at four k-points", "program": "Our DFT code, after the semilocal runs in VASP 6.6.1, with our own scripts for the search, the relaxations and the size correction", "known_error": "As it's run here, 19 levels of single donors were 0.10 eV from measured ones on average, or 32% of their mean depth. It gave no value for 1 more, which may be the harder ones. The tests of the method as it's run here weren't blind: the calculation, and our rules for which values count, were refined after results on those cases had been seen, though nothing was fitted to them. With an earlier build of VASP, no larger supercell and the atoms held, a blind test missed our pass mark on 20 donors, whose depths were 0.13 eV from measured ones on average (59% of the mean depth)."}, "values": {"host_band_gap_eV": 1.34, "stable_charges": [1, 0], "transition_levels": [{"charges": "+1/0", "rests_on": "a hydrogen-like model with r²SCAN's band mass", "above_valence_band_eV": 1.32, "below_conduction_band_eV": 0.02, "kind": "shallow donor"}]}}, "DD-RSH-CAM": {"method": {"name": "DD-RSH-CAM supercell at one k-point, with the atoms relaxed from where r²SCAN+rVV10 left them after a search in PBEsol, and corrected for its size, with r²SCAN+rVV10's changes of energy in a larger supercell of 96 atoms at four k-points", "program": "Our DFT code, after the semilocal runs in VASP 6.6.1, with our own scripts for the search, the relaxations and the size correction", "known_error": "As it's run here, 20 levels of single donors were 0.15 eV from measured ones on average, or 50% of their mean depth, and mostly too deep. The tests of the method as it's run here weren't blind: the calculation, and our rules for which values count, were refined after results on those cases had been seen, though nothing was fitted to them. With an earlier build of VASP, no larger supercell and the atoms held, a blind test missed our pass mark on 17 donors, whose depths were 0.19 eV from measured ones on average (79% of the mean depth)."}, "values": {"host_band_gap_eV": 1.42, "stable_charges": [1, 0], "transition_levels": [{"charges": "+1/0", "rests_on": "a hydrogen-like model with r²SCAN's band mass", "above_valence_band_eV": 1.4, "below_conduction_band_eV": 0.02, "kind": "shallow donor"}]}}}, "agreement": "The functionals r²SCAN+rVV10, HSE06 and DD-RSH-CAM agree that this defect can turn positive (a donor level), and that it is stable at a charge of +1 and 0. A level counts here however deep it is, and needn't dope the crystal. The one level that can be compared is (+1/0): r²SCAN+rVV10, HSE06 and DD-RSH-CAM make it shallow by the same hydrogen-like model, and differ by 1% of the gap. These results aren't independent: the hybrids start from r²SCAN+rVV10's structures and spins, or from each other's, and try no other charge, and r²SCAN+rVV10 takes HSE06's band edges.", "formation_energy_from_the_elements_in_mid_gap": {"about": "The guest comes from its element at 0 K, and any atom that it replaces returns to its own, so no compound limits their chemical potentials. The Fermi level is in the middle of HSE06's gap, and each method has its own lowest charge there. The elements have r²SCAN's structures and magnetic orders in each method, but for weak moments and moves worth under 0.05 eV, and any change that r²SCAN found in a larger supercell is added in each. Unless it's noted otherwise, the r²SCAN and rev-vdW-DF2 values are VASP's, shifted by our DFT code's difference from it on single points in r²SCAN. The HSE06 value comes from the same code and supercells as its levels, with no dispersion forces. The rev-vdW-DF2 value comes from single points in VASP on r²SCAN's structures and spins, at each charge within 0.5 eV of the lowest in r²SCAN. HSE06's and rev-vdW-DF2's formation energies haven't been checked against measurements.", "r²SCAN+rVV10": {"program": "VASP, shifted towards our DFT code", "charge": 1, "energy_eV": -0.43}, "HSE06": {"program": "our DFT code", "charge": 1, "energy_eV": -0.39, "by_charge_with_fermi_level_at_valence_band_top_eV": {"+1": -1.06}}, "rev-vdW-DF2": {"program": "VASP, shifted towards our DFT code", "charge": 1, "energy_eV": -0.4}, "agreement": {"on_the_sign": "they agree", "spread_eV": 0.04, "spread_as_percent_of_the_mean_size": 10}}, "explaining_quantities": {"about": "These are for the first supercell, and the charges that came out stable, except those whose energy is only an estimate. Each functional relaxes from the last one's structure, and stops once it's predicted to gain under 8 meV more (16 in r²SCAN, after its first step), so distances may be a few hundredths of an Å off its own minimum, or still the last one's. One k-point can split bonds that should be equal, by as much as 6% for a soft centre in a narrow gap, and so a splitting of that size doesn't show a real distortion. A guest's move off its site may be false too. Orbitals are Kohn–Sham ones at the supercell's one k-point, which misses the band edges, and count from that functional's own valence-band top with no correction for the cell's charge, so they aren't transition levels. The nearest atoms needn't all be bonded.", "host_band_edges_on_r²SCAN+rVV10's_structure_with_the_mean_potentials_aligned": {"r²SCAN+rVV10": {"valence_band_top_eV": 0.0, "conduction_band_bottom_eV": 1.02}, "HSE06": {"valence_band_top_eV": -0.25, "conduction_band_bottom_eV": 1.08}}, "host_static_permittivity_in_r²SCAN_principal_values": [11.1, 11.1, 11.2], "r²SCAN+rVV10": {"moments_and_shares": "within VASP's atomic spheres", "nearest_atoms_of_the_replaced_atom_Å": {"Al": [2.63, 2.63, 2.63, 2.63]}, "by_charge": {"+1": {"no_atom_moved_in_this_functional": true, "nearest_atoms_Å": {"Al": [2.71, 2.71, 2.71, 2.71]}, "guest_off_its_site_Å": 0.01, "largest_move_of_a_host_atom_Å": 0.08, "the_cell's_moment_μB": 0, "highest_filled_orbital": {"eV": -0.38, "percent_on_the_guest": 0}, "lowest_empty_orbital": {"eV": 1.41, "percent_on_the_guest": 1}}}}, "HSE06": {"moments_and_shares": "Hirshfeld's and Voronoi's, in our DFT code", "nearest_atoms_of_the_replaced_atom_Å": {"Al": [2.62, 2.62, 2.63, 2.63]}, "by_charge": {"+1": {"nearest_atoms_Å": {"Al": [2.71, 2.71, 2.71, 2.71]}, "guest_off_its_site_Å": 0.0, "largest_move_of_a_host_atom_Å": 0.09, "the_cell's_moment_μB": 0, "highest_filled_orbital": {"eV": -0.42, "percent_on_the_guest": 0}, "lowest_empty_orbital": {"eV": 1.76, "percent_on_the_guest": 1}}}}, "DD-RSH-CAM": {"moments_and_shares": "Hirshfeld's and Voronoi's, in our DFT code", "nearest_atoms_of_the_replaced_atom_Å": {"Al": [2.62, 2.62, 2.63, 2.63]}, "by_charge": {"+1": {"no_atom_moved_in_this_functional": true, "nearest_atoms_Å": {"Al": [2.7, 2.7, 2.7, 2.71]}, "guest_off_its_site_Å": 0.01, "largest_move_of_a_host_atom_Å": 0.08, "the_cell's_moment_μB": 0, "highest_filled_orbital": {"eV": -0.43, "percent_on_the_guest": 0}, "lowest_empty_orbital": {"eV": 1.83, "percent_on_the_guest": 2}}}}}, "structure": {"host": {"relaxed_in": "r²SCAN+rVV10", "relaxed_by": "our DFT code", "cell": {"a": 4.179, "c": 5.918}, "sites": [["Al", "2g", 0, 0.5, 0.2691], ["Sb", "1a", 0, 0, 0], ["As", "1c", 0.5, 0.5, 0.5]], "starting_structure": "an ordered model of a disordered alloy, made by putting other elements into a structure from the Materials Project or the Crystallography Open Database and relaxing it with the learned potential PET-OMat"}, "defect_in_r²SCAN+rVV10": {"supercell_vectors_Å": [[-4.179, -8.358, -5.918], [4.179, -8.358, 5.918], [-8.358, 4.179, 5.918]], "the_16_nearest_atoms_from_the_guest_by_charge_Å": {"+1": [["Al", -0.01, -2.15, 1.65], ["Al", -0.01, 2.15, 1.65], ["Al", 2.15, 0.0, -1.65], ["Al", -2.16, 0.0, -1.64], ["As", 2.07, -2.09, -2.96], ["Sb", 0.0, -4.18, -0.01], ["Sb", 4.17, 0.0, 0.02], ["As", 2.08, 2.1, -2.96], ["Sb", 0.0, 4.18, -0.01], ["Sb", -4.18, 0.01, 0.03], ["As", -2.08, -2.1, -2.96], ["As", -2.08, 2.1, -2.96], ["As", 2.1, -2.08, 2.96], ["As", 2.09, 2.08, 2.97], ["As", -2.1, -2.08, 2.96], ["As", -2.1, 2.08, 2.97]]}}}, "notes": {"on all the methods": ["Charges from +1 to −1 were calculated, in a supercell of 48 atoms whose images lie 11.1 Å apart. There, at one mean-value k-point, away from Γ, VASP relaxed 15 defect structures with PBEsol, and then, with r²SCAN+rVV10, the best at each charge that the defect held. A relaxation stops, often at its first step in the second functional, once it is predicted to gain under 4 meV more in the first or 8 meV in the second (16 after its first step), and that gain is counted. One that runs out of steps may have up to 50 meV left. The size correction (after Kumagai and Oba) uses a static permittivity of 11.1 to 11.2 by axis. Of the structures in PBEsol, 4 began from random distortions, at a charge of +1. Where PBEsol left other forms near the best there, the lowest few were relaxed in r²SCAN+rVV10 too. Last, one in PBEsol began from the best structure of a nearby charge. That stage found no clearly lower state that is counted.", "At a charge of −1 the extra electrons spread widely from each of the search's usual starting structures that settled in PBEsol, whose conduction band lies too low. So three distorted starting structures were relaxed again at a k-point where that band lies 0.42 eV higher. The lowest structure that kept those electrons localised was relaxed in r²SCAN+rVV10 at the usual k-point, and kept them there too.", "Only the nearest neighbours are listed, so longer bonds may be left out.", "Every value leaves out spin–orbit coupling, which in r²SCAN+rVV10 narrows the host's gap by 0.17 eV (17%).", "The host was relaxed with its symmetry kept. On a coarser k-mesh that both codes took, VASP's gap with the supercell's PAW files differs from our DFT code's in HSE06 by +0.025 eV (+1.9%), and in DD-RSH-CAM by +0.101 eV (+7.2%). The conduction-band bottom is set by our DFT code's gap, so depths below it from VASP's cells would change by as much against VASP's own.", "DD-RSH-CAM's share of exact exchange comes from the electronic permittivity in r²SCAN, and wasn't made self-consistent. Fitted to the screening in the random-phase approximation on r²SCAN's bands, its inverse range is 1.17 Å⁻¹.", "The search can still miss a lower structure. In 91 settled defects of a random sample, twelve further random starting structures at each charge that they held lowered the least energy at some Fermi level by over 0.1 eV in 11, in r²SCAN's first supercell. The median of those falls was 0.4 eV (17% of the gap), and the largest 1.9 eV. Counting unstable charges too, 27 of 424 states fell by over 0.1 eV. This record's values include no such further random structures.", "To scale any error here, 0.1 eV is 7.5% of this crystal's gap in HSE06. The tests and other runs of ours that the methods' notes cite mostly used earlier builds of the programs."], "on r²SCAN+rVV10": ["Aligned by the mean electrostatic potential, HSE06's valence-band top lies 0.25 eV below r²SCAN+rVV10's, and its conduction-band bottom 0.06 eV above r²SCAN+rVV10's, whose gap is 1.02 eV with the supercell's settings. Unless it is said below, a deep level stays put while those edges move, so its depth changes by that edge's shift.", "With r²SCAN+rVV10, VASP also relaxed the states that are stable or nearly so in a larger supercell, of 96 atoms whose images lie 14.5 Å apart, and corrected them likewise. That changed their energies by 0.00 eV at +1. In that cell they and the perfect crystal were last relaxed with four k-points in place of one, which by itself changed their energies by up to 0.01 eV. The results include those changes, while the structures are the first cell's. Any other charge takes the change of the nearest one that was repeated. Counting from the valence-band top, the first cell alone gave (+1/0) shallow, about 0.024 eV from the conduction-band bottom by a hydrogen-like model.", "The level (+1/0) is shallow: no deeper state of its electron was found by a search that began in PBEsol, and a hydrogen-like model with a calculated band mass of 0.22 free-electron masses binds it by roughly 0.024 eV.", "At a charge of +1, it has 4 Al at 2.71 Å, where Sb had 4 Al at 2.63 Å.", "These energies put the crystal 37 meV per atom above its competing phases of other formulas, so it is taken as level with them, which narrows the chemical potentials' range or fixes them.", "With the Fermi level at the valence-band top, the formation energy is 2.95 eV at a charge of −1. By these runs that charge is never stable, and in a larger cell the defect may not keep it.", "With the Fermi level less than 0.69 eV above the valence-band top its energy is below zero, so it would form until it had pushed the Fermi level back.", "The chemical potentials rest on energies at 0 K in r²SCAN+rVV10, by our DFT code, of the elements, the host and any competing phases, each relaxed within its symmetry and searched for lower magnetic states in small cells. Those phases were picked from lists of known and predicted crystals by earlier calculations and learned potentials' estimates, so one may have been missed. Unmeasured cells that seem to be only the host with a little of the guest weren't counted."], "on HSE06": ["Our DFT code then relaxed the perfect cell and three of the defect's structures in HSE06, on the same lattice but without dispersion forces. The perfect cell's atoms moved by up to 0.01 Å, which gained 0.01 eV, and the defect's structures were given the same moves beforehand. The valence-band top and the gap of 1.34 eV are HSE06's by our DFT code for the crystal's own cell, whose atoms were relaxed likewise, but on a k-mesh and with its symmetry kept. That widened the gap by 0.01 eV.", "At each structure's end our DFT code searched for a lower electronic state, with the net spin free. The atoms were held in that search, so it can miss a state that is lower only once they have moved. For the states that count it found none more than 0.03 eV lower.", "With r²SCAN+rVV10, VASP also relaxed the states that are stable or nearly so in a larger supercell, of 96 atoms whose images lie 14.5 Å apart, and corrected them likewise. That changed their energies by 0.00 eV at +1. In that cell they and the perfect crystal were last relaxed with four k-points in place of one, which by itself changed their energies by up to 0.01 eV. HSE06 wasn't run in that cell, and its energies at those charges are given the same changes. Any other charge takes the change of the nearest one that was repeated.", "As the Fermi level rises through the gap, the defect's charge goes from +1 to 0. (+1/0) is shallow: no deeper state of its electron was found, and a hydrogen-like model with a calculated band mass of 0.22 free-electron masses binds it by roughly 0.024 eV. No negative state was found to be stable in the gap (though the crossing (+1/−1) lies only 0.47 eV inside the conduction band).", "Counting from the valence-band top, the study from r²SCAN+rVV10's energies, in HSE06's gap of 1.33 eV on r²SCAN's structure, has (+1/0) shallow, about 0.024 eV from the conduction-band bottom by a hydrogen-like model.", "At a charge of +1, it has 4 Al at 2.71 Å, where Sb had 4 Al at 2.62 Å.", "In HSE06 some of the charge is in a band at a charge of 0, so that state is left out.", "The defect's own relaxation in HSE06 gained 0.00 eV at +1 and 0.01 eV at −1.", "These further numbers aren't settled. A state at a charge of 0 isn't counted, since some of the charge is in a band. If it is counted, then by HSE06's own states, at +1, 0 and −1, (+1/0) lies 0.19 eV inside the conduction band. The energy of so spread an electron depends on the cell. At its one k-point, the perfect crystal's lowest empty level lies 0.49 eV above the conduction-band bottom, and the electron gains up to 0.11 eV by exchange with itself.", "A shallow level's depth isn't the hybrid's own, since the model takes the mass and permittivity that the study in r²SCAN used."], "on DD-RSH-CAM": ["Our DFT code then relaxed the perfect cell and three of the defect's structures in DD-RSH-CAM, on the same lattice but without dispersion forces. The perfect cell's atoms moved by up to 0.01 Å, which gained 0.00 eV, and the defect's structures were given the same moves beforehand. The valence-band top and the gap of 1.42 eV are DD-RSH-CAM's by our DFT code for the crystal's own cell, whose atoms were relaxed likewise, but on a k-mesh and with its symmetry kept. That widened the gap by 0.01 eV. DD-RSH-CAM's share of exact exchange falls from 100% at short range to 11% at long range, which is the inverse of the crystal's electronic permittivity, and is half way between at 0.4 Å.", "At each structure's end our DFT code searched for a lower electronic state, with the net spin free. The atoms were held in that search, so it can miss a state that is lower only once they have moved. For the states that count it found none more than 0.03 eV lower.", "With r²SCAN+rVV10, VASP also relaxed the states that are stable or nearly so in a larger supercell, of 96 atoms whose images lie 14.5 Å apart, and corrected them likewise. That changed their energies by 0.00 eV at +1. In that cell they and the perfect crystal were last relaxed with four k-points in place of one, which by itself changed their energies by up to 0.01 eV. DD-RSH-CAM wasn't run in that cell, and its energies at those charges are given the same changes. Any other charge takes the change of the nearest one that was repeated.", "As the Fermi level rises through the gap, the defect's charge goes from +1 to 0. (+1/0) is shallow: no deeper state of its electron was found, and a hydrogen-like model with a calculated band mass of 0.22 free-electron masses binds it by roughly 0.024 eV. No negative state was found to be stable in the gap (though the crossing (+1/−1) lies only 0.41 eV inside the conduction band).", "Counting from the valence-band top, the study from r²SCAN+rVV10's energies, in HSE06's gap of 1.3 eV, has (+1/0) shallow, about 0.024 eV from the conduction-band bottom by a hydrogen-like model.", "At a charge of +1, it has 4 Al at 2.70 Å, where Sb had 4 Al at 2.62 Å.", "In DD-RSH-CAM some of the charge is in a band at a charge of 0, so that state is left out.", "The defect's own relaxation in DD-RSH-CAM gained 0.00 eV at +1 and 0.01 eV at −1.", "These further numbers aren't settled. A state at a charge of 0 isn't counted, since some of the charge is in a band. If it is counted, then by DD-RSH-CAM's own states, at +1, 0 and −1, (+1/0) lies 0.09 eV inside the conduction band. The energy of so spread an electron depends on the cell. At its one k-point, the perfect crystal's lowest empty level lies 0.47 eV above the conduction-band bottom, and the electron gains up to 0.18 eV by exchange with itself.", "A shallow level's depth isn't the hybrid's own, since the model takes the mass and permittivity that the study in r²SCAN used."]}, "run_times": ["HSE06 single point, with a search for lower states, in our DFT code (48 atoms): 80 s on 8 vCPUs (AMD EPYC).", "HSE06 relaxation, with a search for lower states, in our DFT code, 4 runs (48 atoms): 55 to 258 s each on 8 vCPUs (AMD EPYC, Intel Xeon).", "HSE06 band edges of the host in our DFT code (4 atoms): 5 s on 16 vCPUs (AMD EPYC).", "HSE06 relaxation of the host's own cell in our DFT code (4 atoms): 9 s on 8 vCPUs (AMD EPYC).", "HSE06 band edges of the host in our DFT code (4 atoms): 7 s on 8 vCPUs (AMD EPYC).", "DD-RSH-CAM single point, with a search for lower states, in our DFT code (48 atoms): 116 s on 8 vCPUs (AMD EPYC).", "DD-RSH-CAM relaxation, with a search for lower states, in our DFT code, 4 runs (48 atoms): 111 to 307 s each on 8 vCPUs (AMD EPYC, Intel Xeon).", "DD-RSH-CAM band edges of the host in our DFT code (4 atoms): 6 s on 16 vCPUs (AMD EPYC).", "DD-RSH-CAM relaxation of the host's own cell in our DFT code (4 atoms): 16 s on 8 vCPUs (Intel Xeon).", "DD-RSH-CAM band edges of the host in our DFT code (4 atoms): 11 s on 8 vCPUs (AMD EPYC).", "HSE06 single point of a reference in our DFT code, 2 runs (2 to 3 atoms): 18 to 22 s each on 8 vCPUs (AMD EPYC).", "r²SCAN+rVV10 single point, with a search for lower states, in our DFT code, 2 runs (48 atoms): 30 to 55 s each on 8 vCPUs (AMD EPYC, Intel Xeon).", "r²SCAN+rVV10 single point of a reference in our DFT code, 2 runs (2 to 3 atoms): 12 to 18 s each on 8 vCPUs (AMD EPYC, Intel Xeon)."]}